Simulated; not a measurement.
{"formula": "BaY4Si5O17", "space_group": "P2_1/m", "property": "band gap under pressure", "method": {"name": "r²SCAN, from cells of slightly less and more volume with the shape and atoms relaxed, at 0 K", "program": "dft", "known_error": "In our tests of r²SCAN on nine mostly stiff crystals without moments, the gap's dE/d ln V was on average 1.0 eV from the measured one and its dE/dP 7 meV per GPa, though a soft crystal's error per GPa can be many times that."}, "notes": ["The remaining notes are on the crystal's structure and ground state.", "The gap in r²SCAN is typically 20 to 30% too narrow, by our tests."], "values": {"gap_slope_with_pressure_meV_per_GPa": 43.4, "gap_slope_with_log_volume_eV": -5.0, "least_direct_gap_slope_with_log_volume_eV": -4.69, "hydrostatic_bulk_modulus_GPa": 115}, "structure": {"cell": {"a": 5.542, "b": 19.794, "c": 6.881, "beta": 106.65}, "sites": [["Ba", "2e", 0.2433, 0.25, 0.3107], ["Y", "4f", 0.3011, 0.0389, 0.6182], ["Y", "4f", 0.3523, 0.6584, 0.0185], ["Si", "2e", 0.0644, 0.25, 0.7807], ["Si", "4f", 0.1968, 0.0608, 0.0956], ["Si", "4f", 0.2284, 0.6358, 0.4927], ["O", "2a", 0, 0, 0], ["O", "2e", 0.3559, 0.25, 0.9186], ["O", "2e", 0.8665, 0.25, 0.9142], ["O", "4f", 0.0184, 0.1837, 0.6304], ["O", "4f", 0.0437, 0.1284, 0.1151], ["O", "4f", 0.1031, 0.5635, 0.5188], ["O", "4f", 0.3624, 0.6735, 0.703], ["O", "4f", 0.3696, 0.0732, 0.9412], ["O", "4f", 0.3741, 0.0342, 0.3131], ["O", "4f", 0.4194, 0.6295, 0.3516]], "relaxed_in": "r²SCAN", "starting_structure": "a calculated one from the Materials Project"}, "ground_state": {"method": "r²SCAN", "program": "dft", "energy_above_hull_meV_per_atom": 0, "band_gap_eV": 5.57, "magnetic_order": "none"}, "notes_on_the_results": {"notes": ["With 2% less and more volume (steps of 0.02 in ln V), and the shape and atoms relaxed, the pressure changes by +2.38 and −2.22 GPa, which is a bulk modulus of 115 GPa. Each 1% of volume changes a by 0.29%, b by 0.50% and c by 0.26%, and the angles too.", "The r²SCAN gap changes by +98 meV when squeezed and by −102 meV when stretched, so dE/d ln V is −5.00 eV and dE/dP is 43.4 meV per GPa.", "The least direct gap changes by +91 meV when squeezed and by −96 meV when stretched, so its dE/d ln V is −4.69 eV and its dE/dP is 40.7 meV per GPa."]}, "run_times": {"this_property": ["r²SCAN relaxation in a fixed cell, 7 runs (54 atoms, 60 k-points): from 62 s (3 steps) to 2.2 min (6 steps) on 16 vCPUs, summing to 12 min.", "r²SCAN single point with band energies, 3 runs (54 atoms, 12 k-points): from 27 s (bands at 29 k-points) to 41 s (bands at 44 k-points) on 16 vCPUs (AMD EPYC), summing to 96 s.", "Together these used 3.6 vCPU-hours."]}}